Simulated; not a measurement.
{"material": "BaIr2In9", "space_group": "P6/mmm (191)", "method": "Plane-wave PAW DFT in our DFT code, on a perfect, fully ordered crystal, which may really be disordered, or stable only at another pressure or temperature. The main method, r²SCAN, relaxed it at 0 K within its space group, and searched its primitive cell for a lower electronic or magnetic state. Its Fermi surface is in r²SCAN, PBEsol, LAK (the meta-GGA of Lebeda, Aschebrock and Kümmel), HSE06 and r²SCAN with spin–orbit coupling, all from that structure and any moments, with no further search. Spin–orbit coupling is left out unless it's named. The interpolated bands were cut into sheets at a row of energies, for a thermal mean at 295 K, and Chambers's formula was summed over the electrons' semiclassical orbits on them, without magnetic breakdown. Except in any section on phonons, the scattering isn't calculated. Every state is assumed to have either the same mean free path λ or the same relaxation time, whose size then cancels from the weak-field Hall coefficient.", "definitions": "The Hall tensor R is that of E = (R B) × J, and is negative for electrons. Its mean is a third of its trace. The Hall density is 1/|eR|, from that mean, and counts the carriers only for a single round pocket. ρλ is the resistivity times an equal path, and its mean is that of the mean conductivity. The Hall mobility is the size of the mean R over the mean resistivity, so in an anisotropic metal it mixes directions. It's left out where the anisotropy is extreme, or puts it above the mobility for every choice of axes. The ballistic conductance is per area of the named plane. x lies along a, y in the plane of a and b, and z at right angles to both.", "tests": "Our tests, as shares of a Hall tensor's largest component (or of 0.5e-10 m³/C, if that is more), for assumed scattering: in the main method, finer meshes and sheets moved about 4,000 metals' tensors at 0 K by a median 0.3%, about one in 100 by over 10%, and the worst by 56%. Our own sum over the triangles stands in for the orbits where the usual sheets failed, where ρλ differs over tenfold between directions, or where the tensors at 0 and 295 K lie very far apart. In PBEsol, VASP with BoltzTraP2 repeated 131 cells of up to 8 atoms within a median 2.5% for equal paths and 5% for equal times, though a tenth were over about 20% off, and the worst 73%. The finer settings moved the mean transverse magnetoresistance at 100 T nm by a median 0.3% of itself and up to 20%, where it's over 0.001%. HSE06's k-mesh is twice as coarse as the others', and neither it nor the phonons' meshes were tested.", "lab_check": "Our Hall coefficients missed their lab check, which was fixed beforehand for equal paths. In 15 nonmagnetic compounds at room temperature, two of them silicides and none an aluminide, the main method's differed from the measured ones by a median 59%, with one sign wrong, and 5 of 14 elements' signs were wrong too. For equal times the compounds' differed by 57%, with no sign wrong. With the phonons' own scattering they differed by 39%, with no sign wrong, in the 14 that gave a value. Most of the measurements are of films or were read off figures, and three doubtful ones were left out. Other studies of three of our worst misses, which we looked for only afterwards, differ from those used by up to tenfold and lie nearer to ours, so these figures may overstate our errors up to twofold.", "doubts": ["Some of these results are doubtful; see the notes after them."], "with_the_phonons'_scattering": "Its phonons weren't calculated, so its stability is unchecked too.", "Hall_coefficient_at_295_K_for_assumed_scattering_1e-10_m3_C": {"r²SCAN": {"equal_mean_free_paths": {"field along a": 14.4, "field along c": 5.43, "mean": 11.4}, "equal_relaxation_times": {"field along a": 13.6, "field along c": 21.0, "mean": 16.1}}, "PBEsol": {"equal_mean_free_paths": {"field along a": 14.1, "field along c": 2.8, "mean": 10.3}, "equal_relaxation_times": {"field along a": 12.8, "field along c": 17.1, "mean": 14.3}}, "LAK": {"equal_mean_free_paths": {"field along a": 15.5, "field along c": 6.43, "mean": 12.5}, "equal_relaxation_times": {"field along a": 15.8, "field along c": 22.2, "mean": 17.9}}, "HSE06": {"equal_mean_free_paths": {"field along a": 14.4, "field along c": 5.8, "mean": 11.6}, "equal_relaxation_times": {"field along a": 13.9, "field along c": 21.7, "mean": 16.5}}, "r²SCAN with spin–orbit coupling": {"equal_mean_free_paths": {"field along a": 17.0, "field along c": 1.76, "mean": 11.9}, "equal_relaxation_times": {"field along a": 15.0, "field along c": 27.9, "mean": 19.3}}}, "its_mean_for_equal_paths": {"sign": "All 5 methods with a value have it positive, though they share that assumption.", "range_across_methods_1e-10_m3_C": 2.2, "as_percent_of_their_mean_size": 19.0}, "from_that_mean": {"r²SCAN": {"sign": "as of holes", "Hall_density_1e22_per_cm3": 0.546, "Hall_density_per_atom": 0.136, "Hall_mobility_for_each_nm_of_path_cm2_V_s": 2.65}, "PBEsol": {"sign": "as of holes", "Hall_density_1e22_per_cm3": 0.604, "Hall_density_per_atom": 0.15, "Hall_mobility_for_each_nm_of_path_cm2_V_s": 2.39}, "LAK": {"sign": "as of holes", "Hall_density_1e22_per_cm3": 0.499, "Hall_density_per_atom": 0.124, "Hall_mobility_for_each_nm_of_path_cm2_V_s": 2.92}, "HSE06": {"sign": "as of holes", "Hall_density_1e22_per_cm3": 0.54, "Hall_density_per_atom": 0.134, "Hall_mobility_for_each_nm_of_path_cm2_V_s": 2.69}, "r²SCAN with spin–orbit coupling": {"sign": "as of holes", "Hall_density_1e22_per_cm3": 0.523, "Hall_density_per_atom": 0.13, "Hall_mobility_for_each_nm_of_path_cm2_V_s": 2.61}}, "by_band_in_r²SCAN_for_equal_paths": {"about": "The bands near the Fermi level, upwards in energy, but for those with next to no part. Two that a screw axis sticks together on a face of the zone count as one.", "bands": [{"percent_of_the_conductivity": 7.2, "part_of_the_mean_Hall_coefficient_1e-10_m3_C": 3.97}, {"percent_of_the_conductivity": 40.4, "part_of_the_mean_Hall_coefficient_1e-10_m3_C": 3.98}, {"percent_of_the_conductivity": 52.4, "part_of_the_mean_Hall_coefficient_1e-10_m3_C": 3.48}]}, "magnetoresistance": {"about": "The rise of the resistivity in a field, in % and to no finer than 0.001, for equal paths. It depends only on the field times the path. A mean is over fields and currents along x, y and z. These values have no lab check.", "transverse_mean": {"r²SCAN": {"100 T nm": 1.2, "1000 T nm": 41.0}, "PBEsol": {"100 T nm": 1.3, "1000 T nm": 44.0}, "LAK": {"100 T nm": 1.0, "1000 T nm": 36.0}, "HSE06": {"100 T nm": 1.1, "1000 T nm": 40.0}, "r²SCAN with spin–orbit coupling": {"100 T nm": 1.2, "1000 T nm": 37.0}}, "longitudinal_mean": {"r²SCAN": {"100 T nm": 0.5, "1000 T nm": 17.0}, "PBEsol": {"100 T nm": 0.57, "1000 T nm": 19.0}, "LAK": {"100 T nm": 0.44, "1000 T nm": 14.0}, "HSE06": {"100 T nm": 0.49, "1000 T nm": 16.0}, "r²SCAN with spin–orbit coupling": {"100 T nm": 0.46, "1000 T nm": 15.0}}, "in_r²SCAN_at_100_T_nm": {"field along x": {"current along x": 0.7, "current along y": 1.5, "current along z": 0.54}, "field along y": {"current along x": 1.5, "current along y": 0.68, "current along z": 0.53}, "field along z": {"current along x": 1.6, "current along y": 1.6, "current along z": 0.13}}}, "Fermi_surface": {"r²SCAN": {"rho_lambda_1e-16_ohm_m2": {"along a": 50.9, "along c": 33.1, "mean": 43.2}, "mean_speed_1e5_m_s": 7.02, "ballistic_conductance_1e15_S_m2": {"(0001)": 0.204, "(10-10)": 0.155, "(11-20)": 0.156, "(10-11)": 0.194}}, "PBEsol": {"rho_lambda_1e-16_ohm_m2": {"along a": 50.7, "along c": 33.5, "mean": 43.3}, "mean_speed_1e5_m_s": 6.55, "ballistic_conductance_1e15_S_m2": {"(0001)": 0.203, "(10-10)": 0.156, "(11-20)": 0.156, "(10-11)": 0.193}}, "LAK": {"rho_lambda_1e-16_ohm_m2": {"along a": 49.2, "along c": 34.0, "mean": 42.8}, "mean_speed_1e5_m_s": 7.28, "ballistic_conductance_1e15_S_m2": {"(0001)": 0.201, "(10-10)": 0.158, "(11-20)": 0.159, "(10-11)": 0.192}}, "HSE06": {"rho_lambda_1e-16_ohm_m2": {"along a": 51.6, "along c": 32.2, "mean": 43.0}, "mean_speed_1e5_m_s": 8.0, "ballistic_conductance_1e15_S_m2": {"(0001)": 0.209, "(10-10)": 0.154, "(11-20)": 0.154, "(10-11)": 0.197}}, "r²SCAN with spin–orbit coupling": {"rho_lambda_1e-16_ohm_m2": {"along a": 54.3, "along c": 34.9, "mean": 45.8}, "mean_speed_1e5_m_s": 6.44, "ballistic_conductance_1e15_S_m2": {"(0001)": 0.197, "(10-10)": 0.146, "(11-20)": 0.149, "(10-11)": 0.184}}}, "at_0_K": {"Hall_coefficient_1e-10_m3_C": {"r²SCAN": {"equal_mean_free_paths": {"field along a": 14.3, "field along c": 5.46, "mean": 11.4}, "equal_relaxation_times": {"field along a": 13.4, "field along c": 20.6, "mean": 15.8}}, "PBEsol": {"equal_mean_free_paths": {"field along a": 14.0, "field along c": 4.06, "mean": 10.7}, "equal_relaxation_times": {"field along a": 12.7, "field along c": 16.8, "mean": 14.0}}, "LAK": {"equal_mean_free_paths": {"field along a": 15.4, "field along c": 6.04, "mean": 12.3}, "equal_relaxation_times": {"field along a": 15.7, "field along c": 22.2, "mean": 17.8}}, "HSE06": {"equal_mean_free_paths": {"field along a": 14.4, "field along c": 5.71, "mean": 11.5}, "equal_relaxation_times": {"field along a": 13.9, "field along c": 21.7, "mean": 16.5}}, "r²SCAN with spin–orbit coupling": {"equal_mean_free_paths": {"field along a": 17.1, "field along c": -3.43, "mean": 10.2}, "equal_relaxation_times": {"field along a": 14.8, "field along c": 27.3, "mean": 19.0}}}, "largest_change_of_a_component_with_finer_meshes_and_sheets_in_r²SCAN": {"equal_mean_free_paths": {"1e-10_m3_C": 0.017, "percent_of_the_largest_component": 0.1}, "equal_relaxation_times": {"1e-10_m3_C": 0.051, "percent_of_the_largest_component": 0.2}}}, "copper_calculated_likewise": {"Hall_coefficient_at_295_K_1e-10_m3_C": {"with_the_phonons'_scattering": {"r²SCAN": -0.399, "PBEsol": -0.389, "RPBE": -0.477}, "equal_mean_free_paths": {"r²SCAN": -0.357, "PBEsol": -0.358, "LAK": -0.35, "HSE06": -0.375}, "equal_relaxation_times": {"r²SCAN": -0.452, "PBEsol": -0.453, "LAK": -0.444, "HSE06": -0.472}}, "transverse_magnetoresistance_at_100_T_nm_percent": {"r²SCAN": 0.027, "PBEsol": 0.027, "LAK": 0.027, "HSE06": 0.028}}, "structure_in_r²SCAN": {"conventional_cell": {"lengths_A": [8.9209, 8.9209, 4.3311], "angles_deg": [90.0, 90.0, 120.0]}, "primitive_vectors_A": [[8.9209, 0.0, 0.0], [-4.4605, 7.7258, 0.0], [0.0, 0.0, 4.3311]], "fractional_sites": [["Ba", 0.0, 0.0, 0.0], ["Ir", 0.3333, 0.6667, 0.0], ["Ir", 0.6667, 0.3333, 0.0], ["In", 0.5, 0.0, 0.0], ["In", 0.0, 0.5, 0.0], ["In", 0.5, 0.5, 0.0], ["In", 0.2074, 0.4149, 0.5], ["In", 0.5851, 0.7926, 0.5], ["In", 0.2074, 0.7926, 0.5], ["In", 0.7926, 0.5851, 0.5], ["In", 0.4149, 0.2074, 0.5], ["In", 0.7926, 0.2074, 0.5]]}, "notes_on_the_results": {"doubts": ["In HSE06 the program warned of a possible lower state, with a gap or unpaired spins, though true metals can get that warning too. None was searched for."]}, "run_times": ["r²SCAN relaxation of the crystal, with a search for lower electronic states, in our DFT code (12 atoms): 168 s on 32 vCPUs (Intel Xeon).", "r²SCAN Fermi sheets at 295 K, with their orbits in a magnetic field, in our DFT code (12 atoms): 78 s on 16 vCPUs (Intel Xeon).", "r²SCAN Fermi sheets at 0 K, with their orbits in a magnetic field, in our DFT code, 2 runs (12 atoms): 35 to 129 s each on 16 vCPUs (Intel Xeon).", "PBEsol Fermi sheets at 295 K, with their orbits in a magnetic field, in our DFT code (12 atoms): 102 s on 16 vCPUs (Intel Xeon).", "PBEsol Fermi sheets at 0 K, with their orbits in a magnetic field, in our DFT code (12 atoms): 48 s on 16 vCPUs (Intel Xeon).", "LAK Fermi sheets at 295 K, with their orbits in a magnetic field, in our DFT code (12 atoms): 54 s on 16 vCPUs (Intel Xeon).", "LAK Fermi sheets at 0 K, with their orbits in a magnetic field, in our DFT code (12 atoms): 33 s on 16 vCPUs (AMD EPYC).", "HSE06 Fermi sheets at 295 K, with their orbits in a magnetic field, in our DFT code (12 atoms): 235 s on 16 vCPUs (Intel Xeon).", "HSE06 Fermi sheets at 0 K, with their orbits in a magnetic field, in our DFT code (12 atoms): 100 s on 16 vCPUs (Intel Xeon).", "r²SCAN with spin–orbit coupling Fermi sheets at 295 K, with their orbits in a magnetic field, in our DFT code (12 atoms): 349 s on 16 vCPUs (Intel Xeon).", "r²SCAN with spin–orbit coupling Fermi sheets at 0 K, with their orbits in a magnetic field, in our DFT code (12 atoms): 98 s on 16 vCPUs (AMD EPYC)."]}